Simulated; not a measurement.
{"formula": "AgCrZrS4", "space_group": "P2/m", "property": "lattice thermal conductivity", "of": {"temperature_K": 600}, "method": {"name": "the phonons' Boltzmann equation with three-phonon, four-phonon and isotope scattering but none by spins, and wave-like tunnelling between branches, on forces from r²SCAN", "program": "The DFT code, phono3py 4.13 and FourPhonon 1.3, with our own scripts for the force constants", "known_error": "In our tests near 300 K, some in PBEsol, crystals that were too anharmonic for this method or had imaginary modes came out at 0.3 to 4 times the measured value."}, "notes": ["The crystal is taken as perfectly ordered, and any mixing of its elements on one kind of site, as in a solid solution, would usually lower the conductivity, and greatly if their masses differ widely.", "The forces are those of the antiferromagnetic state that was calculated, at 0 K. Heat that the spins carry is left out, and so is their scattering of phonons. That scattering would lower the lattice's part, above all where the spins are disordered. In our test at 300 K, MnF₂, MnO and MnTe, and NiO and Fe₂O₃ with a U, came out at 0.7 to 1.4 times their measured conductivities, but Cr₂O₃ at 3.4 times.", "An element's sites are numbered in the order in which the structure lists them.", "Wavevectors q are in the reciprocal axes of the conventional cell.", "The remaining notes are on the crystal's structure and ground state.", "r²SCAN can choose the wrong magnetic order, or give one to a crystal that really has none."], "caution": "Some of these results are doubtful; see the notes after them.", "values": {"conductivity_W_per_m_K": null}, "structure": {"cell": {"a": 6.176, "b": 3.613, "c": 6.457, "beta": 91.18}, "sites": [["Ag", "1a", 0, 0, 0], ["Cr", "1c", 0, 0, 0.5], ["Zr", "1h", 0.5, 0.5, 0.5], ["S", "2m", 0.319, 0, 0.2775], ["S", "2n", 0.1568, 0.5, 0.7141]], "relaxed_in": "r²SCAN", "starting_structure": "a calculated one from the Materials Project"}, "ground_state": {"method": "r²SCAN", "program": "dft", "energy_above_hull_meV_per_atom": 28, "magnetic_order": "antiferromagnetic"}, "notes_on_the_results": {"notes": ["The conductivity isn't settled, since at 600 K the calculated widths of its phonons are on average 12.8% of their frequencies, and we trust this perturbation theory only up to 8%. Without four-phonon scattering, whose calculated rates are unsure once they are so high, the mean width would be 7.0%. The fitted force constants give no imaginary phonon.", "The solution itself came to 0.73 W/(m K), as a mean over directions. That and the figures below may be far off, and count as no values. In our tests, crystals that were too anharmonic mostly came out at 0.4 to 0.9 times their measured conductivities, but CuI at 4 times. The force constants were fitted to the forces in 100 randomly displaced supercells, with Born charges found by perturbation theory with PBEsol+U, on the crystal as relaxed in that, with a U of 2.8 eV on Cr.", "By direction, the solution came to 0.67 W/(m K) along a, 1.20 along b and 0.30 along c.", "The heat capacity is 1.97 MJ/(m³ K). In displacements as large as classical thermal motion's, the cubic forces are 27% of the harmonic ones. The strongest bonds set that figure, which says little of a loosely held atom. Over all the modes, most of which carry little heat, the phonons' widths are on average 12.8% of their frequencies, and would be 7.0% without four-phonon scattering. Four-phonon collisions make 36% of the scattering of those that carry the heat.", "Half of the heat is carried by phonons below 128 cm⁻¹, and nine tenths below 266, in a spectrum that reaches 375. Half is carried by free paths of over 1.2 nm, in modes that hold 5.6% of the heat capacity. Half is carried by phonons that are faster than 2.4 km/s, and half by those that live longer than 0.51 ps. These medians follow whichever modes still carry the heat, so more scattering can raise them. Those figures are of the mean over directions. In the worst one, half of the heat is carried by modes that hold 1.1% of the heat capacity, and the carriers' velocities have a median component that way of 1.1 km/s, and their lifetimes a median of 0.54 ps. In the best, those are 3.6%, 2.4 km/s and 0.51 ps.", "By frequency, in steps of 50 cm⁻¹ from zero, the shares of the heat are 20, 18, 23, 19, 7, 7 and 5%, with 1% above 350. By branch, counted from the lowest at each wavevector, the first 6 carry 5, 10, 10, 7, 8 and 5%, and the other 15 together 55%.", "These are the 8 modes with the largest shares of the heat on this mesh of 1,683 wavevectors, each with its number of equivalent wavevectors, its frequency, speed and lifetime, and their joint share: branch 2 at q = (0, 1/17, 0), ×2, 16 cm⁻¹, 2.7 km/s, 16 ps, 1.7%; branch 2 at q = (1/11, 0, 0), ×2, 14 cm⁻¹, 2.7 km/s, 12 ps, 1.0%; branch 3 at q = (0, 0, 1/9), ×2, 24 cm⁻¹, 4.1 km/s, 3.0 ps, 0.8%; branch 2 at q = (1/11, 0, −1/9), ×2, 19 cm⁻¹, 2.6 km/s, 8.1 ps, 0.7%; branch 3 at q = (1/11, 0, 0), ×2, 25 cm⁻¹, 4.8 km/s, 2.4 ps, 0.7%; branch 2 at q = (1/11, 0, 1/9), ×2, 19 cm⁻¹, 2.4 km/s, 9.7 ps, 0.7%; branch 2 at q = (0, 1/17, 1/9), ×4, 20 cm⁻¹, 2.4 km/s, 4.5 ps, 0.6%; branch 1 at q = (1/11, 0, 0), ×2, 10 cm⁻¹, 2.3 km/s, 8.9 ps, 0.6%. The modes nearest Γ also stand for the longer waves that the mesh misses, so their shares, and those of the lowest frequencies, depend on the mesh. The four-phonon rates are sampled at random, so the lifetime and share of a mode that is scattered mostly that way can be far off.", "It would be 54% higher without four-phonon scattering, the same with one isotope of each element, and 1% lower by relaxation times, which treat every collision as resisting the flow. Tunnelling between modes gives 37% of it, or 0.27 W/(m K), which is left out of the shares of the heat above. Our own correction for the longest sound waves, which phono3py's mesh samples poorly, gives 3% of the conductivity. In grains of 100 nm, whose walls scatter every phonon, it is 0.71 W/(m K), or 97% as much. That includes 0.27 W/(m K) of tunnelling, which was calculated again with the walls' scattering added to the modes' widths. Of the heat in those grains, tunnelling aside, half is carried below 129 cm⁻¹ and nine tenths below 268, and the lowest three branches carry 24%. With tunnelling, the conductivity within such a grain is 0.66 W/(m K) along a, 1.18 along b and 0.30 along c. Tunnelling isn't calculated again for the mean values without four-phonon scattering and with one isotope of each element, but is held at 0.27 W/(m K).", "By the fitted force constants, the lowest optical mode at Γ is 37 cm⁻¹, moving the atoms mostly along b, with 69% of its kinetic energy on Ag and 20% on Zr; and the lowest mode of the waves that double the cell, at q = (0, 0, 1/2), is 23 cm⁻¹, moving the atoms mostly along b, with 44% of its kinetic energy on S (24% on S1 and 21% on S2), 38% on Zr and 18% on Cr. Under 40 cm⁻¹ the fit can be off by tens of cm⁻¹, and can hide a weak instability. A mode can be low because its atoms are heavy, so these shares needn't show which atom is held most loosely.", "At 600 K its phonons are strongly damped. Heat then also shifts their frequencies, which is left out, and can change the value by a third or more.", "A separate calculation of its harmonic spectrum, by frozen waves, found no imaginary mode at its own wavevectors.", "The remaining notes are on the crystal's structure and ground state.", "Another structure of this formula, one from the Materials Project in space group Imma, lies 23 meV per atom below the crystal.", "Without a U, the gap in r²SCAN of a compound with moments on an open d shell can be several times too narrow."]}, "run_times": {"this_property": ["Drawing of randomly displaced supercells: 1 s on 4 vCPUs (AMD EPYC).", "r²SCAN single point, 104 runs (spin-polarised): from 12 s (42 atoms, 2×2×2 k-mesh) to 97 s (70 atoms, 2×2×2 k-mesh) on 16 vCPUs, summing to 50 min.", "PBEsol+U single point, 3 runs (14 atoms, spin-polarised): from 9 s (24 k-points, light settings) to 15 s (40 k-points) on 4 vCPUs (AMD EPYC), summing to 34 s.", "PBEsol+U single point, 2 runs (14 atoms, spin-polarised): 9 s (126 k-points) and 17 s (192 k-points) on 16 vCPUs.", "PBEsol+U relaxation (14 atoms, 72 k-points, spin-polarised, 6 steps): 15 s on 16 vCPUs (AMD EPYC).", "PBEsol+U search for the lowest filling of the orbitals (14 atoms, 8 k-points, spin-polarised, light settings): 11 s on 4 vCPUs (Intel Xeon).", "PBEsol+U single point with band energies, 2 runs (14 atoms, 126 k-points, spin-polarised): 14 s (bands at 30 k-points) and 22 s (bands at 159 k-points) on 16 vCPUs (AMD EPYC).", "PBEsol+U DFPT permittivity and Born charges with their ground state (14 atoms, 126 k-points, 308-point k-mesh for the density and further k-points of its own for the field's response, spin-polarised): 4.3 min on 16 vCPUs (AMD EPYC).", "phono3py and FourPhonon, phonon Boltzmann transport with three-phonon scattering and randomly sampled four-phonon processes, after a fit of force constants to given forces (7 atoms, 1,683 three-phonon q-points): 7.0 min on 16 vCPUs (AMD EPYC).", "Together these used 17 vCPU-hours."]}}